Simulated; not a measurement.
{"formula": "Na3YPu2Se6", "space_group": "C2/m", "property": "magnetic ordering temperature, exchange couplings and magnons", "method": {"name": "r²SCAN+rVV10 fit to collinear orders' energies, with a classical Monte Carlo", "program": "The DFT code and UppASD 6.0.2", "known_error": "Our tests had too few crystals with such spins to give its error."}, "notes": ["These values belong to the calculated collinear order, which may well not be the real one, and another order would have others.", "The couplings are from the energies of collinear orders, with the relaxed crystal held. 19 runs were made, in cells of up to 24 atoms. The k-meshes have 30 to 64 points.", "The Curie–Weiss temperature is much rougher than an ordering temperature, and can have the wrong sign where couplings compete.", "With the same couplings, quantum spins S would have mean-field and Curie–Weiss temperatures (S + 1)/S times as large as these classical ones.", "The remaining notes are on the crystal's structure and ground state.", "A partly filled 5f shell has several states in r²SCAN, and a calculation can end in one that is up to 0.1 eV per atom above the lowest, with another gap and another ranking of the magnetic orders.", "r²SCAN puts the filled 5f levels of plutonium too high and the empty ones too low, so the real gap may be much wider than r²SCAN's.", "r²SCAN+rVV10 can choose the wrong magnetic order, or give one to a crystal that really has none."], "caution": "Some of these results are doubtful; see the notes after them.", "values": {"curie_temperature_K": null}, "structure": {"cell": {"a": 7.288, "b": 12.535, "c": 7.242, "beta": 109.51}, "sites": [["Na", "2a", 0, 0, 0], ["Na", "4g", 0, 0.3329, 0], ["Y", "2d", 0, 0.5, 0.5], ["Pu", "4h", 0, 0.1668, 0.5], ["Se", "4i", 0.2503, 0, 0.7347], ["Se", "8j", 0.2422, 0.3359, 0.7359]], "relaxed_in": "r²SCAN+rVV10", "starting_structure": "a calculated one from the Alexandria database"}, "ground_state": {"method": "r²SCAN+rVV10", "program": "dft", "energy_above_hull_meV_per_atom": 0, "magnetic_order": "ferromagnetic", "kind_of_order_is_decided_in_this_method": false}, "notes_on_the_results": {"notes": ["The fit is too poor for any of the figures below to be given as a value. Such a misfit comes from couplings of more than two spins, from orbitals that are filled differently in different orders, or from longer couplings than could be fitted.", "They are fitted to E = −Σ J e·e over pairs of unit vectors, so a positive J favours parallel spins. There are 7 couplings, out to 8.4 Å, which take in those of longer bonds. Of the couplings, 6 are too small to tell from none, and taken as none. The fit has no separate term for one bond within that reach, at 8.36 Å, so its coupling is either missing or taken in by others. The fit misses the energies by 1.8 meV per spin, where those energies span 7.4 meV per spin. The spins are Pu 5.0 μB, by the orders' net moments. Spin–orbit coupling is left out, and the functional describes the f moments of Pu badly, so what follows may be far from the truth.", "The chief couplings in meV, each with the first atom's number of such neighbours: Pu–Pu +4.91 (1 at 4.18 Å).", "All of one atom's couplings add up to: Pu +4.91 meV.", "In the model this order is stable against every small turn, so no spiral, canting or other order lies lower.", "In a classical Monte Carlo (UppASD) it is disordered even at a twenty-fifth of the 19 K of mean field, so no ordering temperature or magnons are given. Its couplings of over a twentieth of the strongest join the spins only into small groups. The Curie–Weiss temperature is +19 K for these classical spins.", "The remaining notes are on the crystal's structure and ground state.", "The ground state's moments on plutonium are the spins alone, without the orbital moments that spin–orbit coupling brings. The real moments on plutonium, and their order, may be quite different, or they may vanish.", "The magnetic order is undecided, since the lowest states are too close to rank with confidence.", "The gap depends on the order: in r²SCAN+rVV10 and on the same k-points, another state, with opposed spins and no net moment, has a gap that is 0.30 eV wider."]}, "run_times": {"this_property": ["r²SCAN+rVV10 single point, 19 runs (spin-polarised): from 58 s (12 atoms, 4×4×4 k-mesh) to 65 min (24 atoms, 36 k-points) on 16 vCPUs, summing to 3.3 h.", "UppASD, classical Heisenberg Monte Carlo temperature scan with the model's ground state and spin waves (2 spins and 1 coupling per cell, supercells of some thousands of spins): 7 s on 16 vCPUs (AMD EPYC).", "Together these used 52 vCPU-hours."]}}